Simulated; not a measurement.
{"step": "BH2OC(CH3)(CHC(CH3)(O))* → acac* + BH2*", "abbreviations": {"acac": "acetylacetonate, C5H7O2"}, "face": "Rh(100)", "about": "Part of a network of reactions for the thermal atomic layer deposition of Rh on itself. The slab was cut from the crystal at rev-vdW-DF2's lattice (a = 3.811 Å), and is 7.6 Å thick, with its lowest 60% of atoms held. In rev-vdW-DF2 its surface energy is 14% above that of the lowest face that was tried, (111). In rev-vdW-DF2's tests of this slab with Cl, CO and an adatom, a finer k-mesh than the energies' moved an energy of adsorption by up to 0.01 eV (0.6%), a wider cell (where the site was the same) by 0.007 eV (0.4%), and more held layers by 0.02 eV (1.1%), where the percentages are of those energies' mean size.", "method": "Plane-wave PAW DFT in our DFT code. rev-vdW-DF2 made the structures and vibrations, from starts that learned potentials proposed, and r²SCAN+rVV10, optB88-vdW and RPBE are single points on those structures. optB88-vdW is close kin to rev-vdW-DF2, so their agreement shows little, and RPBE has no dispersion, so it binds large fragments too weakly. A star marks what is adsorbed. Each fragment is alone in its cell on a clean face, where a film that grows is crowded and rough. Energies are electronic, with no zero-point energy unless they say so. The slab is Rh80, with its lowest 48 atoms held, in a cell of 1.16 nm² by 25 Å, with a dipole correction. Its k-mesh is 2×2 shifted for structures and 3×3 for energies, which are extrapolated from a Gaussian smearing of 0.2 eV. Each energy had a search for lower electronic states. rev-vdW-DF2's also tested for a magnet, and the other methods have spin only where it found one. Wavenumbers are with the slab held still, so by the reduced mass the stretch of a bond to one of its atoms is too low, by up to about half where that atom is much the lighter. Reactants and products are each at their lowest found, and apart, from runs that aren't among those timed here. Free molecules and solids were relaxed in rev-vdW-DF2 too, in cells and meshes of their own, and each method has one cutoff for them and the slab. Atoms count as bonded within 1.22 times the sum of their covalent radii plus 0.1 Å, and hollows of different stacking aren't told apart.", "search": "The learned potential PET-MAD began 18 scans and 40 guesses with the bonds half made, and refined the lowest, which it also tried at 24 other places. Another learned potential climbed from 32 copies of the lowest tops. DFT tried 3 of the lowest paths, and a lower one may exist. Moves between sites and conformers are taken to be faster than the step. One calculator jumped between all these structures, which is the likely cause of any warning on its trajectory's energy.", "known_errors": ["Against 15 barriers of small molecules on Ru, Rh, Ir and NiAl, derived from measurements (three are those of functionals that match molecular beams, one of them RPBE), the mean absolute error was 0.41 eV (46% of the mean size) in rev-vdW-DF2, 0.50 (55%) in r²SCAN+rVV10, 0.35 (39%) in optB88-vdW and 0.16 (18%) in RPBE. On average rev-vdW-DF2 put the 7 from the gas 0.56 eV (77%) too low, the 5 splittings on the surface 0.29 eV (31%) too low and the 3 recombinations 0.28 eV (22%) too high. In rev-vdW-DF2, 29 differences between them of over 0.2 eV (0.87 on average) were 58% off, and 86% had the right sign. So rev-vdW-DF2 missed our pass mark (0.2 eV and 25%, with differences under 50% off and 85% right in sign). RPBE met it. Trends between faces are barely tested. No measured case had a halogen, a precursor or a large ligand, or was on Mo or a silicide.", "A random 162 steps were searched again on PET-MAD alone, about three times as hard and from another seed. In rev-vdW-DF2 its top was over 0.1 eV lower (about 14% of a typical barrier) in 24, and that much higher in 11. Only 10 of the lower ones were converged saddles that lead to the products, and those were at most 0.5 eV lower.", "As a test of the program alone, VASP made r²SCAN+rVV10 single points on the same structures for 1099 steps of smaller fragments without spin. Its barriers differed from our DFT code's by a mean 0.004 eV (0.6% of their mean size), and by at most 0.03."], "outcome": "The top is a saddle that was converged on DFT's forces, with a negative curvature along its mode. DFT relaxations from its two sides gave the structures before and after it. Those could stop at 0.05 eV/Å, so either may be a shelf and no true minimum.", "top_above_the_reactants_eV": {"r²SCAN+rVV10": 0.78, "optB88-vdW": 0.84, "RPBE": 0.77}, "top_above_the_free_molecule_eV": {"rev-vdW-DF2": -1.38, "r²SCAN+rVV10": -1.99, "optB88-vdW": -1.25, "RPBE": 0.62, "range": "2.61 eV, 199% of their mean size (0.74 eV without RPBE)", "signs": "differ, but only by RPBE's"}, "reaction_energy_eV": {"rev-vdW-DF2": -0.45, "r²SCAN+rVV10": -0.66, "optB88-vdW": -0.23, "RPBE": -0.49, "range": "0.43 eV, 94% of their mean size (0.43 eV without RPBE)", "signs": "agree"}, "rates": {"about": "By transition-state theory, at kT/h over the highest in free energy of the top and the two sides, with no tunnelling, diffusion or count of equivalent paths. Where two fragments meet, a constant is per site, and is to be multiplied by both coverages. The adsorbate's atoms vibrate harmonically on a rigid slab, with imaginary modes and those under 50 cm⁻¹ raised to that, which understates the entropy of what is loosely bound.", "°C": [200, 300, 400], "forward": {"rev-vdW-DF2_zero_point_change_to_the_top_eV": -0.05, "rev-vdW-DF2_prefactor_over_the_top_at_300_°C_per_s": "7.2e+12", "log10_rate_constant_per_s": {"rev-vdW-DF2": [4.8, 6.3, 7.3], "r²SCAN+rVV10": [5.1, 6.5, 7.5], "optB88-vdW": [4.4, 5.9, 7.0], "RPBE": [5.1, 6.5, 7.5], "range": [0.7, 0.6, 0.5], "range_without_RPBE": [0.7, 0.6, 0.5]}}, "backward": {"rev-vdW-DF2_zero_point_change_to_the_top_eV": 0.11, "rev-vdW-DF2_prefactor_over_the_top_at_300_°C_per_s": "4.8e+12", "log10_rate_constant_per_s": {"rev-vdW-DF2": [-1.8, 0.8, 2.5], "r²SCAN+rVV10": [-3.8, -0.9, 1.1], "optB88-vdW": [0.1, 2.3, 3.8], "RPBE": [-1.9, 0.6, 2.4], "range": [3.9, 3.2, 2.7], "range_without_RPBE": [3.9, 3.2, 2.7]}}, "from_the_gas": {"about": "Of an ideal gas that is trapped at every collision, and then either leaves or takes this step, on 15 sites a nm².", "collisions_per_site_and_s_at_10_Pa": [7600.0, 6900.0, 6400.0], "log10_chance_per_collision": {"rev-vdW-DF2": [0.0, 0.0, 0.0], "r²SCAN+rVV10": [0.0, 0.0, 0.0], "optB88-vdW": [0.0, 0.0, 0.0], "RPBE": [-11.3, -10.3, -9.5], "range": [11.3, 10.3, 9.5], "range_without_RPBE": [0.0, 0.0, 0.0]}}}, "in_rev-vdW-DF2": {"apart": {"BH2OC(CH3)(CHC(CH3)(O))*": "B to 2 Rh; H to 1 Rh; C to 1 Rh (×3); O to 2 Rh", "BH2*": "B to 5 Rh; H to 2 Rh (×2)", "acac*": "C to 1 Rh (×2); O to 1 Rh (×2); C to 2 Rh"}, "along_the_path": {"before": {"eV_against_the_top_on_the_structures_mesh": -0.51, "parting_B1–O4_Å": 1.43, "bonded": "B to 2 Rh; H to 1 Rh; C to 1 Rh (×3); O to 2 Rh"}, "top": {"eV_against_the_top_on_the_structures_mesh": 0.0, "parting_B1–O4_Å": 1.98, "bonded": "B to 2 Rh; H to 1 Rh; O to 1 Rh; C to 1 Rh (×3); O to 2 Rh"}, "after": {"eV_against_the_top_on_the_structures_mesh": -1.47, "parting_B1–O4_Å": 3.2, "bonded": "B to 5 Rh; H to 3 Rh; H to 2 Rh; O to 1 Rh; C to 1 Rh (×3); O to 2 Rh"}}, "at_the_top": {"bonds_to_the_slab_Å": {"B1–Rh(s)": [2.07, 2.15], "H2–Rh(s)": [1.69], "O4–Rh(s)": [2.14], "C5–Rh(s)": [2.23], "C10–Rh(s)": [2.13], "C12–Rh(s)": [2.12], "O17–Rh(s)": [2.15, 2.25]}, "own_bonds_Å": {"B1–H2": 1.38, "B1–H3": 1.21, "O4–C5": 1.35, "C5–C6": 1.51, "C5–C10": 1.45, "C10–C12": 1.47, "C12–C13": 1.51, "C12–O17": 1.34}, "bader_charge_e": -0.56, "bader_charges_e": {"B1": 1.05, "O4": -1.02, "C5": 0.54, "C6": 0.01, "C10": -0.1, "C12": 0.56, "C13": 0.02, "O17": -1.0}, "work_function_eV": {"clean": 5.37, "with_it": 4.68}, "d_band_centre_of_the_bonded_atoms_when_clean_eV": -1.69, "largest_move_of_a_slab_atom_Å": 0.13, "wavenumbers_cm-1": "345i 90 100 119 141 179 193 202 215 270 281 300 313 364 448 453 460 491 514 556 583 601 749 772 820 860 952 979 984 995 1113 1203 1214 1234 1252 1340 1342 1366 1399 1411 1419 1423 1688 2489 2892 2914 2941 2969 2994 3023 3033", "structure_Å": "B1 0.00 0.00 1.50; H2 0.48 1.26 1.77; H3 -0.79 -0.25 2.38; O4 1.44 -1.20 2.13; C5 2.77 -0.90 2.18; C6 3.12 0.39 2.88; H7 2.64 1.26 2.40; H8 4.21 0.55 2.90; H9 2.75 0.34 3.91; C10 3.79 -1.92 2.09; H11 4.80 -1.59 2.41; C12 3.64 -3.38 2.09; C13 2.66 -4.03 3.04; H14 3.04 -3.92 4.08; H15 2.56 -5.10 2.82; H16 1.68 -3.53 2.98; O17 4.71 -4.12 1.75; Rh(s) 0.78 -1.33 0.11; Rh(s) 0.76 1.46 0.11; Rh(s) 3.51 -1.21 0.11; Rh(s) 3.38 -3.97 0.07; Rh(s) 6.21 -3.95 0.09"}}, "notes": ["Past the top further bonds part, to give acac* + B* + 2 H*, so the path doesn't end at the equation's products, and any backward rate follows only from detailed balance.", "No barrier was sought between the gas and its adsorbed state."], "run_times": ["a search for a fragment's poses with the learned potential PET-MAD (97 atoms): 1,191 s on 16 vCPUs (AMD EPYC).", "a search for a step's saddles with the learned potential PET-MAD (97 atoms): 2,394 s on 16 vCPUs (Intel Xeon).", "rev-vdW-DF2 search for a saddle and its ends in our DFT code, with the learned potential PET-MAD choosing the steps, 2 runs (97 atoms): 2,383 to 2,420 s each on 16 vCPUs (AMD EPYC, Intel Xeon).", "rev-vdW-DF2 relaxation of a slab in our DFT code (80 atoms): 67 s on 16 vCPUs (Intel Xeon).", "rev-vdW-DF2 single point on a slab in our DFT code, with a search for lower electronic states, 3 runs (80 to 97 atoms): 36 to 1,316 s each on 16 vCPUs (AMD EPYC, Intel Xeon).", "r²SCAN+rVV10 single point on a slab in our DFT code, with a search for lower electronic states, 2 runs (80 to 97 atoms): 157 to 717 s each on 16 vCPUs (AMD EPYC, Intel Xeon).", "optB88-vdW single point on a slab in our DFT code, with a search for lower electronic states, 2 runs (80 to 97 atoms): 104 to 129 s each on 16 vCPUs (Intel Xeon).", "RPBE single point on a slab in our DFT code, with a search for lower electronic states, 2 runs (80 to 97 atoms): 69 to 153 s each on 16 vCPUs (Intel Xeon).", "searches for saddles and their ends with a learned potential, and not DFT (97 atoms): 8 s on one shared H100.", "rev-vdW-DF2 force constants of an adsorbate by finite differences in our DFT code, 3 runs (97 atoms): 698 to 940 s each on 16 vCPUs (AMD EPYC, Intel Xeon)."]}